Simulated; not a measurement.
{"formula": "LiAg2NpS4", "space_group": "P2/m", "property": "relaxed structure and formation energy", "method": {"name": "r²SCAN", "program": "dft", "known_error": "On compounds of Pa to Cm in our tests, with or without rVV10, it missed over 50 measured formation enthalpies by 0.07 to 0.08 eV per atom and 147 volumes by 2.2% on average."}, "notes": ["A learned potential took the relaxation's first steps, and DFT finished it. No distortion of lower symmetry was looked for, except any that an order of spins or orbitals brings, so the crystal may be unstable against one.", "The hull is built from a list of measured and predicted phases of these elements, in the same method. Most of those were relaxed by a learned potential and then loosely by DFT, which in a few left the potential's cell as it was.", "In our tests the cohesive energies of 22 transition metals missed by 0.4 eV per atom on average, and a compound carries its elements' errors in proportion.", "In our tests the cohesive energies of Th to Cm missed by up to 1 eV per atom.", "A label such as Ag1 counts that element's sites, in the structure's order.", "The formation energy is relative to bcc Li, fcc Ag, α-Np and orthorhombic S₈.", "Our list of phases has no other structure of this formula, so none was compared.", "A partly filled 5f shell has several states in r²SCAN, and a calculation can end in one that is up to 0.1 eV per atom above the lowest, with another gap and another ranking of the magnetic orders.", "The moments on neptunium are the spins alone, without the orbital moment, which opposes the spin and is usually as large or larger. The real moments on neptunium, and their order, may be quite different, or they may vanish.", "Neptunium has no stable isotope, so this crystal is radioactive.", "r²SCAN can give a metal moments that are too large, or that the real one lacks, and can choose the wrong order."], "caution": "Some of these results are doubtful; see the notes after them.", "values": {"formation_energy_eV_per_atom": -0.976, "energy_above_hull_meV_per_atom": 77, "cohesive_energy_eV_per_atom": 3.91, "band_gap_eV": 0.0, "states_at_fermi_level_per_eV_per_atom": 0.06, "unenhanced_sommerfeld_coefficient_mJ_per_K2_per_mol_of_atoms": 0.14, "density_g_per_cm3": 6.21, "volume_Å3_per_atom": 19.66, "magnetic_order": "antiferromagnetic", "kind_of_order_is_decided_in_this_method": true, "net_moment_μB_per_formula_unit": 0.0, "formation_energy_with_spin_orbit_eV_per_atom": -0.978, "band_gap_with_spin_orbit_eV": 0.0, "states_at_fermi_level_with_spin_orbit_per_eV_per_atom": null, "dimensions_of_bonding": 3, "is_polar": false, "nearest_neighbours_Å": {"Np–S": 2.54, "Li–S": 2.57, "Ag–S": 2.62}, "neighbours": {"Li": "6 S (2 at 2.57 and 4 at 2.70 Å) [LiS₆ octahedron, angles 84 to 96°]", "Ag1": "6 S (2 at 2.66 and 4 at 2.80 Å) [AgS₆ octahedron]", "Ag2": "6 S (2 at 2.62 and 4 at 2.81 Å) [AgS₆ octahedron]", "Np": "6 S (2 at 2.54 and 4 at 2.71 Å) [NpS₆ octahedron, angles 85 to 95°]", "S1": "1 Li at 2.57 Å, 3 Ag (1 at 2.62 and 2 at 2.80 Å) and 2 Np at 2.71 Å", "S2": "1 Np at 2.54 Å, 3 Ag (1 at 2.66 and 2 at 2.81 Å) and 2 Li at 2.70 Å"}, "shortest_distances_of_other_pairs_Å": {"Li–Ag": 3.74, "Ag–Np": 3.74, "Li–Np": 3.83, "Ag–Ag": 3.83}, "lowest_mixture_of_other_formulas": [{"formula": "Ag2S", "space_group": "Cmcm", "share_of_atoms": 0.375, "formation_energy_eV_per_atom": -0.125, "structure_is_from": "the Materials Project"}, {"formula": "Li2NpS3", "space_group": "Cmmm", "share_of_atoms": 0.375, "formation_energy_eV_per_atom": -1.715, "structure_is_from": "our own calculations"}, {"formula": "NpS3", "space_group": "P2_1/m", "share_of_atoms": 0.25, "formation_energy_eV_per_atom": -1.451, "structure_is_by_analogy": true}], "energy_above_that_mixture_meV_per_atom": 77}, "structure": {"cell": {"a": 6.32, "b": 4.007, "c": 6.525, "beta": 107.88}, "sites": [["Li", "1a", 0, 0, 0], ["Ag", "1e", 0.5, 0.5, 0], ["Ag", "1g", 0.5, 0, 0.5], ["Np", "1f", 0, 0.5, 0.5], ["S", "2m", 0.2384, 0, 0.7434], ["S", "2n", 0.2335, 0.5, 0.2456]], "relaxed_in": "r²SCAN", "before_relaxation": {"source": "a calculated one from the Alexandria database", "space_group": "P2/m", "cell": {"a": 6.287, "b": 4, "c": 6.603, "beta": 108.74}, "sites": [["Li", "1a", 0, 0, 0], ["Ag", "1e", 0.5, 0.5, 0], ["Ag", "1g", 0.5, 0, 0.5], ["Np", "1f", 0, 0.5, 0.5], ["S", "2m", 0.2348, 0, 0.741], ["S", "2n", 0.2332, 0.5, 0.2466]]}}, "notes_on_the_results": {"notes": ["The values with spin–orbit coupling rest on a further run, with no atom moved and the spins started along c. All the others leave it out. With Pa to Cm we haven't tested the coupling's effect on the formation energy against measurement, and it can differ much between functionals and between programs. The states vary steeply with energy near the Fermi level, so their average can be far from the density at that level itself.", "The states at the Fermi level are averaged over about 0.1 eV. Its bands overlap so little that this average may be what gives it most of them, so they and the Sommerfeld coefficient are only rough.", "Through its 6 S, Li shares edges with 2 Li, 6 Ag and 4 Np, and corners with 6 Ag. Through its 6 S, Ag1 shares edges with 4 Li, 6 Ag and 2 Np, and corners with 6 Np. Through its 6 S, Ag2 shares edges with 2 Li, 6 Ag and 4 Np, and corners with 6 Li. Through its 6 S, Np shares edges with 4 Li, 6 Ag and 2 Np, and corners with 6 Ag.", "It has no gap, as the valence and conduction bands overlap, by at least 0.03 eV. r²SCAN puts the filled 5f levels of neptunium too high and the empty ones too low, which can close a gap.", "With spin–orbit coupling any gap is at most 0.03 eV.", "Its bands, in r²SCAN, touch or overlap only slightly, and that functional can close a real gap."]}, "run_times": {"relaxation_and_ground_state": ["The learned potential PET-OMat, first guess at the structure, which DFT may not use (8 atoms): 9 s on 4 vCPUs (AMD EPYC).", "r²SCAN single point, 5 runs (8 atoms): from 45 s (54 k-points, spin-polarised) to 90 s (224 k-points, spin-polarised, light settings) on 4 vCPUs (Intel Xeon), summing to 5.8 min.", "r²SCAN single point, 21 runs (spin-polarised): from 18 s (16 atoms, 105 k-points, light settings) to 3.2 min (32 atoms, 60 k-points, light settings) on 16 vCPUs, summing to 21 min.", "r²SCAN relaxation, 4 runs (spin-polarised): from 2.6 min (16 atoms, 126 k-points, 7 steps) to 4.7 min (16 atoms, 288 k-points, 7 steps) on 16 vCPUs (Intel Xeon), summing to 14 min.", "r²SCAN single point with band energies, 2 runs (16 atoms, 288 k-points, spin-polarised): 65 s (bands at 33 k-points) and 2.8 min (bands at 216 k-points) on 16 vCPUs (Intel Xeon).", "r²SCAN single point with density of states (16 atoms, 72 k-points, 576-point k-mesh for the density of states, spin-polarised): 23 s on 16 vCPUs (AMD EPYC).", "r²SCAN+SOC single point with density of states (16 atoms, 72 k-points, 576-point k-mesh for the density of states): 9.7 min on 16 vCPUs (Intel Xeon).", "r²SCAN+SOC single point with band energies (16 atoms, 72 k-points, bands at 13 k-points): 2.5 min on 16 vCPUs (AMD EPYC).", "Together these used 14 vCPU-hours."]}}